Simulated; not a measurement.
{"series": "Responses to fields and strains: Fluorite oxides with 2 Tb on cation sites and 1 anion vacancy, in a cell of 32 formula units, stress-free", "what_changes": "the host", "about": "These values are gathered from the members' own records, and the series may have further members that aren't given here. A pair of members is compared in the methods that have both. The methods disagree on it if two put it in opposite orders, each by more than any stated margin, and it's otherwise too close to tell if one is within that margin. Signs are counted likewise. A percentage is null where the mean size is within the margin. Agreement between methods doesn't show that they're right.", "quantities": [{"quantity": "the polar phase's mean static permittivity", "methods_and_checks": ["DFT, for one domain at 0 K, from structures that the learned potential PET-MAD proposed. Each functional has its own relaxations. Against measurements, the static permittivity of stress-free cells in r²SCAN+rVV10 had errors of −31 to +145% (8 values) in HfO2 and its alloys and −11 to +27% (6 values) in ZrO2 and its alloys."], "members": [{"member": "Hf0.5Zr0.5O2", "r²SCAN+rVV10": 23.0, "r²SCAN": 23.8, "PBEsol": 24.3, "LDA": 22.9, "HSE06": 22.9}, {"member": "HfO2", "r²SCAN+rVV10": 21.2, "r²SCAN": 21.9, "PBEsol": 22.5, "LDA": 21.3, "HSE06": 21.1}, {"member": "ZrO2", "r²SCAN+rVV10": 26.3, "r²SCAN": 26.9, "PBEsol": 27.4, "LDA": 26.8, "HSE06": 25.9}], "agreement": {"margin": 0.3, "all methods": {"on_each_member's_sign": {"agree": 3, "disagree": 0}, "on_each_pair's_order": {"agree": 3, "disagree": 0}}, "r²SCAN against r²SCAN+rVV10": {"on_each_member's_sign": {"agree": 3, "disagree": 0}, "on_each_pair's_order": {"agree": 3, "disagree": 0}, "mean_difference": 0.7, "mean_absolute_difference_as_percent_of_the_mean_size": 3.0, "mean_absolute_difference_in_changes_between_members_as_percent_of_their_mean_size": 3.9}, "PBEsol against r²SCAN+rVV10": {"on_each_member's_sign": {"agree": 3, "disagree": 0}, "on_each_pair's_order": {"agree": 3, "disagree": 0}, "mean_difference": 1.23, "mean_absolute_difference_as_percent_of_the_mean_size": 5.2, "mean_absolute_difference_in_changes_between_members_as_percent_of_their_mean_size": 3.9}, "LDA against r²SCAN+rVV10": {"on_each_member's_sign": {"agree": 3, "disagree": 0}, "on_each_pair's_order": {"agree": 3, "disagree": 0}, "mean_difference": 0.167, "mean_absolute_difference_as_percent_of_the_mean_size": 1.0, "mean_absolute_difference_in_changes_between_members_as_percent_of_their_mean_size": 11.8}, "HSE06 against r²SCAN+rVV10": {"on_each_member's_sign": {"agree": 3, "disagree": 0}, "on_each_pair's_order": {"agree": 3, "disagree": 0}, "mean_difference": -0.2, "mean_absolute_difference_as_percent_of_the_mean_size": 0.9, "mean_absolute_difference_in_changes_between_members_as_percent_of_their_mean_size": 5.9}}}, {"quantity": "the polar phase's e33, in C/m²", "methods_and_checks": ["DFT, for one domain at 0 K, from structures that the learned potential PET-MAD proposed. Each functional has its own relaxations. Signs are for an axis along the polarisation, as counted from the fluorite structure. This quantity wasn't checked against measurements in HfO2 or ZrO2."], "members": [{"member": "Hf0.5Zr0.5O2", "r²SCAN+rVV10": -1.49, "r²SCAN": -1.31, "PBEsol": -1.37, "LDA": -1.57, "HSE06": -1.25}, {"member": "HfO2", "r²SCAN+rVV10": -1.4, "r²SCAN": -1.26, "PBEsol": -1.31, "LDA": -1.45, "HSE06": -1.25}, {"member": "ZrO2", "r²SCAN+rVV10": -1.24, "r²SCAN": -1.03, "PBEsol": -1.15, "LDA": -1.31, "HSE06": -0.89}], "agreement": {"margin": 0.015, "all methods": {"on_each_member's_sign": {"agree": 3, "disagree": 0}, "on_each_pair's_order": {"agree": 2, "disagree": 0, "too_close_to_tell": 1}}, "r²SCAN against r²SCAN+rVV10": {"on_each_member's_sign": {"agree": 3, "disagree": 0}, "on_each_pair's_order": {"agree": 3, "disagree": 0}, "mean_difference": 0.177, "mean_absolute_difference_as_percent_of_the_mean_size": 12.8, "mean_absolute_difference_in_changes_between_members_as_percent_of_their_mean_size": 28.0}, "PBEsol against r²SCAN+rVV10": {"on_each_member's_sign": {"agree": 3, "disagree": 0}, "on_each_pair's_order": {"agree": 3, "disagree": 0}, "mean_difference": 0.1, "mean_absolute_difference_as_percent_of_the_mean_size": 7.3, "mean_absolute_difference_in_changes_between_members_as_percent_of_their_mean_size": 12.0}, "LDA against r²SCAN+rVV10": {"on_each_member's_sign": {"agree": 3, "disagree": 0}, "on_each_pair's_order": {"agree": 3, "disagree": 0}, "mean_difference": -0.0667, "mean_absolute_difference_as_percent_of_the_mean_size": 4.8, "mean_absolute_difference_in_changes_between_members_as_percent_of_their_mean_size": 12.0}, "HSE06 against r²SCAN+rVV10": {"on_each_member's_sign": {"agree": 3, "disagree": 0}, "on_each_pair's_order": {"agree": 2, "disagree": 0, "too_close_to_tell": 1}, "mean_difference": 0.247, "mean_absolute_difference_as_percent_of_the_mean_size": 17.9, "mean_absolute_difference_in_changes_between_members_as_percent_of_their_mean_size": 80.0}}}, {"quantity": "the polar phase's d33 with its plane clamped, in pm/V", "methods_and_checks": ["DFT, for one domain at 0 K, from structures that the learned potential PET-MAD proposed. Each functional has its own relaxations. Signs are for an axis along the polarisation, as counted from the fluorite structure. This quantity wasn't checked against measurements in HfO2 or ZrO2."], "members": [{"member": "Hf0.5Zr0.5O2", "r²SCAN+rVV10": -4.04, "r²SCAN": -3.5, "PBEsol": -3.83, "LDA": -4.24, "HSE06": -3.23}, {"member": "HfO2", "r²SCAN+rVV10": -3.63, "r²SCAN": -3.26, "PBEsol": -3.53, "LDA": -3.77, "HSE06": -3.17}, {"member": "ZrO2", "r²SCAN+rVV10": -3.29, "r²SCAN": -2.73, "PBEsol": -3.15, "LDA": -3.43, "HSE06": -2.27}], "agreement": {"margin": 0.05, "all methods": {"on_each_member's_sign": {"agree": 3, "disagree": 0}, "on_each_pair's_order": {"agree": 3, "disagree": 0}}, "r²SCAN against r²SCAN+rVV10": {"on_each_member's_sign": {"agree": 3, "disagree": 0}, "on_each_pair's_order": {"agree": 3, "disagree": 0}, "mean_difference": 0.49, "mean_absolute_difference_as_percent_of_the_mean_size": 13.4, "mean_absolute_difference_in_changes_between_members_as_percent_of_their_mean_size": 25.3}, "PBEsol against r²SCAN+rVV10": {"on_each_member's_sign": {"agree": 3, "disagree": 0}, "on_each_pair's_order": {"agree": 3, "disagree": 0}, "mean_difference": 0.15, "mean_absolute_difference_as_percent_of_the_mean_size": 4.1, "mean_absolute_difference_in_changes_between_members_as_percent_of_their_mean_size": 14.7}, "LDA against r²SCAN+rVV10": {"on_each_member's_sign": {"agree": 3, "disagree": 0}, "on_each_pair's_order": {"agree": 3, "disagree": 0}, "mean_difference": -0.16, "mean_absolute_difference_as_percent_of_the_mean_size": 4.4, "mean_absolute_difference_in_changes_between_members_as_percent_of_their_mean_size": 8.0}, "HSE06 against r²SCAN+rVV10": {"on_each_member's_sign": {"agree": 3, "disagree": 0}, "on_each_pair's_order": {"agree": 3, "disagree": 0}, "mean_difference": 0.763, "mean_absolute_difference_as_percent_of_the_mean_size": 20.9, "mean_absolute_difference_in_changes_between_members_as_percent_of_their_mean_size": 74.7}}}, {"quantity": "the tetragonal phase's mean static permittivity", "methods_and_checks": ["DFT, for one domain at 0 K, from structures that the learned potential PET-MAD proposed. Each functional has its own relaxations. Against measurements, the static permittivity of stress-free cells in r²SCAN+rVV10 had errors of −31 to +145% (8 values) in HfO2 and its alloys and −11 to +27% (6 values) in ZrO2 and its alloys."], "members": [{"member": "Hf0.5Zr0.5O2", "r²SCAN+rVV10": 47.2, "r²SCAN": 62.1, "PBEsol": 49.4, "LDA": 38.5, "HSE06": 52.0}, {"member": "HfO2", "note": "In r²SCAN and HSE06 the tetragonal cell has distorted with the cell's own period, and only 42 to 57% of the Hf and Zr that could have eight bonds keep them. That can halve its permittivity. The other methods are in a less distorted form. The tetragonal phase's atoms moved further after its cell was relaxed, which leaves a stress of 1.6 GPa in r²SCAN.", "r²SCAN+rVV10": 63.6, "r²SCAN": 44.0, "PBEsol": 60.8, "LDA": 42.1, "HSE06": 39.6}, {"member": "ZrO2", "r²SCAN+rVV10": 41.4, "r²SCAN": 47.4, "PBEsol": 43.6, "LDA": 35.9, "HSE06": 44.2}], "agreement": {"margin": 0.4, "all methods": {"on_each_member's_sign": {"agree": 3, "disagree": 0}, "on_each_pair's_order": {"agree": 1, "disagree": 2}}, "r²SCAN against r²SCAN+rVV10": {"on_each_member's_sign": {"agree": 3, "disagree": 0}, "on_each_pair's_order": {"agree": 1, "disagree": 2}, "mean_difference": 0.433, "mean_absolute_difference_as_percent_of_the_mean_size": 26.6, "mean_absolute_difference_in_changes_between_members_as_percent_of_their_mean_size": 155.4}, "PBEsol against r²SCAN+rVV10": {"on_each_member's_sign": {"agree": 3, "disagree": 0}, "on_each_pair's_order": {"agree": 3, "disagree": 0}, "mean_difference": 0.533, "mean_absolute_difference_as_percent_of_the_mean_size": 4.7, "mean_absolute_difference_in_changes_between_members_as_percent_of_their_mean_size": 22.5}, "LDA against r²SCAN+rVV10": {"on_each_member's_sign": {"agree": 3, "disagree": 0}, "on_each_pair's_order": {"agree": 3, "disagree": 0}, "mean_difference": -11.9, "mean_absolute_difference_as_percent_of_the_mean_size": 23.5, "mean_absolute_difference_in_changes_between_members_as_percent_of_their_mean_size": 72.1}, "HSE06 against r²SCAN+rVV10": {"on_each_member's_sign": {"agree": 3, "disagree": 0}, "on_each_pair's_order": {"agree": 1, "disagree": 2}, "mean_difference": -5.47, "mean_absolute_difference_as_percent_of_the_mean_size": 20.8, "mean_absolute_difference_in_changes_between_members_as_percent_of_their_mean_size": 129.7}}}, {"quantity": "the monoclinic phase's mean static permittivity", "methods_and_checks": ["DFT, for one domain at 0 K, from structures that the learned potential PET-MAD proposed. Each functional has its own relaxations. Against measurements, the static permittivity of stress-free cells in r²SCAN+rVV10 had errors of −31 to +145% (8 values) in HfO2 and its alloys and −11 to +27% (6 values) in ZrO2 and its alloys."], "members": [{"member": "Hf0.5Zr0.5O2", "r²SCAN+rVV10": 18.2, "r²SCAN": 18.6, "PBEsol": 19.1, "LDA": 18.1, "HSE06": 17.9}, {"member": "HfO2", "r²SCAN+rVV10": 17.1, "r²SCAN": 17.5, "PBEsol": 18.0, "LDA": 17.2, "HSE06": 16.8}, {"member": "ZrO2", "r²SCAN+rVV10": 19.4, "r²SCAN": 19.8, "PBEsol": 20.3, "LDA": 19.1, "HSE06": 19.1}], "agreement": {"margin": 0.2, "all methods": {"on_each_member's_sign": {"agree": 3, "disagree": 0}, "on_each_pair's_order": {"agree": 3, "disagree": 0}}, "r²SCAN against r²SCAN+rVV10": {"on_each_member's_sign": {"agree": 3, "disagree": 0}, "on_each_pair's_order": {"agree": 3, "disagree": 0}, "mean_difference": 0.4, "mean_absolute_difference_as_percent_of_the_mean_size": 2.2, "mean_absolute_difference_in_changes_between_members_as_percent_of_their_mean_size": 0.0}, "PBEsol against r²SCAN+rVV10": {"on_each_member's_sign": {"agree": 3, "disagree": 0}, "on_each_pair's_order": {"agree": 3, "disagree": 0}, "mean_difference": 0.9, "mean_absolute_difference_as_percent_of_the_mean_size": 4.9, "mean_absolute_difference_in_changes_between_members_as_percent_of_their_mean_size": 0.0}, "LDA against r²SCAN+rVV10": {"on_each_member's_sign": {"agree": 3, "disagree": 0}, "on_each_pair's_order": {"agree": 3, "disagree": 0}, "mean_difference": -0.1, "mean_absolute_difference_as_percent_of_the_mean_size": 0.9, "mean_absolute_difference_in_changes_between_members_as_percent_of_their_mean_size": 17.4}, "HSE06 against r²SCAN+rVV10": {"on_each_member's_sign": {"agree": 3, "disagree": 0}, "on_each_pair's_order": {"agree": 3, "disagree": 0}, "mean_difference": -0.3, "mean_absolute_difference_as_percent_of_the_mean_size": 1.6, "mean_absolute_difference_in_changes_between_members_as_percent_of_their_mean_size": 0.0}}}]}